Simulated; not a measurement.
{"material": "amorphous SiO₂/largely crystalline HfO₂ with an oxide layer of 75% La and 25% Sn", "family": "dipole layers between amorphous silica and largely crystalline hafnia", "design": {"dopant": "Sn", "codopant": "La", "share": 75}, "added_cations_1e14_per_cm2": {"La": 5.44, "Sn": 1.81}, "method": "Learned potentials made this structure. NEP89 quenched the two films, and PET-MAD relaxed them, and then, with every mass set to 25 u, melted the middle of the stack at 5000 K, held it at 3200 K for 4.5 ps, cooled it to 1400 K in 9 ps and then to 100 K, and relaxed it. r²SCAN at 500 eV (PAW, Γ point, dipole correction) then relaxed it for up to 12 steps, towards 0.12 eV/Å. Atoms tagged 0 stayed where the potentials put them, and those tagged 2 moved as one body. The undoped stacks' and crystalline oxides' values were calculated beforehand in the DFT code, with the same PAW files. A threshold shift is the vacuum step of a blank, which is the same stack with a layer of HfO₂, less this stack's.", "check_against_measurements": "This method missed its check: for six elements, differences between mean shifts were 0.32 V off, where 0.25 was allowed and predicting no change gives 0.44. That supports a large change's direction, and not its size. The other quantities are unchecked. No measured shift was compared for Sn.", "limits": "There is no silicon channel, gate metal or fixed charge, and the layer was put at the interface by hand. The potentials have no explicit long-range electrostatics. PET-MAD's energies favour large dipoles more than r²SCAN's do, so it probably exaggerates differences between layers. The slab's free faces can set its gap. The melt's height is fixed by an assumed volume for each oxide, which the added thickness mostly repeats.", "note": "This is one small glass. Its step scatters from glass to glass by 0.6 to 1.2 V, depending on the layer, so only the mean of many is a prediction. A state's shares are as the DFT code divides it among the atoms, and another division would give other shares.", "zero_of_the_shifts": "The blank only adds HfO₂ to HfO₂, which should shift nothing, yet its vacuum step lies 0.26 ± 0.05 V from that of the stack with no layer, for an unknown cause. So the zero of these shifts is unsure by about that much, and those from the blank were mostly more negative than the measured ones.", "threshold_shift_of_all_cells_V": {"mean": -0.511, "standard_error": 0.065, "cells": 123, "mean_from_the_stack_with_no_layer": -0.237}, "r2SCAN": {"vacuum_step_hafnia_less_silica_eV": -0.536, "slab_gap_eV": 3.576, "highest_filled_state_shares": {"Si": 0.0, "O": 0.95, "Hf": 0.05, "La": 0.0, "Sn": 0.0}, "lowest_empty_state_shares": {"Si": 0.04, "O": 0.6, "Hf": 0.05, "La": 0.07, "Sn": 0.24}, "threshold_shift_V": -1.439, "largest_force_left_eV_per_angstrom": 0.134, "dopants": {"La": {"effective_coordination_number": 5.37, "oxygen_bond_angstrom": 2.408, "share_of_its_oxygens_on_Si": 0.32, "share_of_its_oxygens_on_Hf": 0.6}, "Sn": {"effective_coordination_number": 5.34, "oxygen_bond_angstrom": 2.044, "share_of_its_oxygens_on_Si": 0.22, "share_of_its_oxygens_on_Hf": 0.56}}, "Si_O_Si_bridges": 43, "oxygens_on_one_Si": 10, "O_O_bonds": 0}, "structure_from_the_learned_potentials": {"cell_angstrom": [10.5, 10.5, 30.0], "elements": "Si Si O O O Si O Si Si O O Si O O Si O O O O O O Si O O Si Si Si Si O O O Si O O O O Si O Si O O O O O Si O O O Si O O Si O Si O O Si O O O Si O Si O O O O O Si O Si O O O O Hf O Hf O Hf O O Hf O Hf Hf O O Hf O O O Hf O Hf O Hf O O O Hf O Hf O Hf Hf O Hf O O O O O O O O O O O O Hf O O O O Hf Hf O O Hf O O O Hf Hf Hf O Hf O O Hf O O O La La La O O O Sn O O O O O O La La La Sn O O O O", "tags": "011011000100011110110110101111011001110111111100100100111010000011000100212111112222122221121212211111221112212111212121221212121222212221112211111111111111111111111", "positions_angstrom": [[5.265, 9.789, 6.504], [7.609, 5.727, 9.575], [1.447, 3.279, 13.908], [4.364, 3.748, 6.909], [8.602, 5.062, 10.677], [1.354, 4.699, 13.092], [2.082, 4.79, 7.56], [4.171, 7.804, 8.518], [0.012, 1.104, 7.231], [4.345, 10.358, 11.927], [4.382, 6.175, 8.237], [0.307, 8.926, 6.24], [2.952, 1.602, 7.714], [1.978, 0.428, 12.892], [9.046, 9.254, 11.222], [4.884, 6.38, 15.437], [7.55, 5.858, 15.625], [5.263, 8.869, 7.882], [9.534, 2.539, 10.824], [8.303, 0.086, 10.632], [6.665, 4.502, 9.03], [4.219, 8.716, 11.608], [1.799, 2.934, 9.454], [0.81, 10.486, 6.343], [8.259, 1.606, 11.204], [8.231, 9.89, 6.477], [0.563, 10.292, 13.336], [6.882, 7.35, 12.043], [2.874, 4.937, 12.447], [3.096, 8.136, 12.548], [0.596, 0.721, 8.729], [6.421, 6.699, 14.839], [8.916, 3.359, 14.415], [3.448, 6.298, 5.868], [4.139, 8.991, 5.578], [8.192, 8.316, 12.244], [3.057, 0.819, 11.764], [6.962, 2.396, 10.744], [2.056, 1.378, 9.047], [0.948, 5.896, 14.099], [9.439, 8.273, 10.021], [0.654, 9.163, 14.453], [6.785, 6.765, 10.531], [4.532, 3.534, 13.89], [9.916, 4.127, 10.593], [3.383, 2.36, 11.913], [1.498, 8.148, 5.449], [10.365, 4.466, 9.036], [8.866, 1.806, 14.169], [6.758, 9.815, 5.818], [2.825, 8.132, 7.659], [5.956, 3.366, 9.96], [8.307, 6.558, 8.329], [2.994, 7.885, 6.052], [4.07, 8.193, 10.079], [2.624, 0.501, 10.244], [4.027, 3.789, 12.354], [8.932, 0.849, 6.868], [10.334, 9.817, 11.993], [9.318, 9.075, 5.55], [3.603, 5.219, 7.129], [0.397, 2.699, 7.121], [4.455, 2.186, 7.516], [5.073, 0.924, 6.679], [5.062, 4.092, 11.123], [0.406, 4.553, 11.776], [5.297, 2.321, 8.915], [10.45, 8.149, 7.658], [1.056, 3.74, 8.23], [5.706, 8.441, 12.18], [9.045, 8.014, 8.488], [8.076, 9.159, 7.91], [2.153, 5.71, 24.491], [3.549, 9.689, 18.819], [9.148, 5.71, 24.488], [9.226, 8.451, 19.191], [5.632, 7.037, 20.557], [3.83, 5.935, 20.426], [9.45, 8.467, 17.008], [7.397, 0.75, 20.405], [9.142, 2.9, 24.547], [2.147, 0.459, 24.497], [0.4, 1.751, 24.125], [0.404, 0.498, 22.542], [9.315, 3.222, 19.118], [9.155, 9.589, 23.028], [9.153, 0.461, 24.499], [0.399, 3.224, 22.739], [3.901, 6.999, 24.124], [7.332, 2.497, 18.805], [4.069, 1.054, 15.09], [5.65, 8.149, 24.551], [7.408, 6.11, 20.488], [5.646, 0.459, 24.484], [2.071, 8.021, 18.363], [7.408, 0.492, 22.541], [2.151, 4.337, 23.02], [9.047, 4.571, 20.66], [2.162, 4.74, 21.033], [2.167, 1.812, 20.115], [5.425, 3.221, 19.177], [5.649, 9.84, 20.791], [9.146, 4.335, 23.022], [7.386, 5.746, 22.542], [0.497, 5.825, 20.401], [3.83, 0.492, 20.407], [0.147, 1.771, 18.48], [5.644, 4.339, 23.024], [2.153, 2.902, 24.548], [9.217, 7.098, 20.76], [2.151, 8.152, 24.55], [2.131, 9.942, 20.999], [7.678, 7.084, 18.729], [7.74, 9.98, 18.881], [7.405, 8.47, 22.739], [9.182, 1.777, 20.595], [5.646, 5.707, 24.502], [9.247, 9.778, 20.885], [3.888, 0.49, 22.536], [6.678, 8.276, 14.926], [5.651, 9.581, 23.021], [5.643, 2.9, 24.548], [3.996, 6.972, 18.478], [3.902, 8.466, 22.731], [2.112, 6.61, 16.82], [3.896, 1.75, 24.118], [2.039, 2.875, 18.387], [3.898, 3.214, 22.723], [0.225, 6.972, 18.667], [7.4, 6.999, 24.126], [0.404, 8.47, 22.729], [0.405, 5.747, 22.537], [7.393, 3.22, 22.729], [0.444, 0.538, 20.378], [0.403, 7.003, 24.12], [2.152, 9.588, 23.022], [3.905, 5.743, 22.54], [3.954, 5.501, 17.076], [2.247, 9.253, 16.619], [5.365, 9.921, 16.642], [7.396, 1.753, 24.12], [9.156, 8.15, 24.551], [8.947, 4.279, 17.419], [5.538, 1.775, 20.573], [6.113, 10.308, 14.453], [5.826, 8.593, 18.616], [9.804, 6.248, 16.456], [8.059, 1.354, 12.811], [3.591, 4.402, 18.98], [10.291, 1.001, 14.139], [3.601, 0.247, 16.979], [6.617, 6.281, 13.229], [2.178, 7.135, 20.268], [5.647, 4.414, 17.473], [1.985, 1.557, 16.639], [0.659, 4.274, 18.979], [5.766, 4.537, 20.691], [7.287, 3.548, 16.098], [2.446, 7.628, 14.628], [10.451, 10.419, 16.584], [2.952, 2.68, 14.999], [4.062, 1.798, 18.368], [2.817, 3.93, 16.544], [0.528, 9.59, 18.88], [7.987, 1.098, 15.365]]}, "structure_after_r2SCAN": {"cell_angstrom": [10.5, 10.5, 30.0], "elements": "Si Si O O O Si O Si Si O O Si O O Si O O O O O O Si O O Si Si Si Si O O O Si O O O O Si O Si O O O O O Si O O O Si O O Si O Si O O Si O O O Si O Si O O O O O Si O Si O O O O Hf O Hf O Hf O O Hf O Hf Hf O O Hf O O O Hf O Hf O Hf O O O Hf O Hf O Hf Hf O Hf O O O O O O O O O O O O Hf O O O O Hf Hf O O Hf O O O Hf Hf Hf O Hf O O Hf O O O La La La O O O Sn O O O O O O La La La Sn O O O O", "tags": "011011000100011110110110101111011001110111111100100100111010000011000100212111112222122221121212211111221112212111212121221212121222212221112211111111111111111111111", "positions_angstrom": [[5.265, 9.789, 6.504], [7.606, 5.732, 9.57], [1.649, 3.164, 13.85], [4.364, 3.748, 6.909], [8.62, 5.102, 10.675], [1.465, 4.592, 13.07], [2.082, 4.79, 7.56], [4.171, 7.804, 8.518], [0.012, 1.104, 7.231], [4.463, 10.198, 11.839], [4.382, 6.175, 8.237], [0.307, 8.926, 6.24], [2.952, 1.602, 7.714], [2.071, 0.394, 12.737], [9.005, 9.293, 11.162], [5.301, 6.271, 15.338], [7.968, 5.734, 15.532], [5.263, 8.869, 7.882], [9.581, 2.584, 10.788], [8.456, 0.152, 10.456], [6.665, 4.502, 9.03], [4.102, 8.588, 11.602], [1.802, 2.931, 9.455], [0.81, 10.486, 6.343], [8.338, 1.617, 11.13], [8.231, 9.89, 6.477], [0.745, 10.116, 13.23], [6.81, 7.319, 12.014], [2.948, 4.859, 12.358], [2.766, 8.217, 12.334], [0.596, 0.721, 8.729], [6.842, 6.589, 14.768], [9.213, 3.245, 14.201], [3.448, 6.298, 5.868], [4.139, 8.991, 5.578], [7.849, 8.603, 12.094], [3.224, 0.738, 11.681], [7.0, 2.375, 10.732], [2.056, 1.378, 9.047], [1.145, 5.784, 14.116], [9.388, 8.22, 10.04], [0.958, 9.03, 14.371], [6.757, 6.788, 10.486], [4.668, 3.549, 13.826], [9.941, 4.173, 10.607], [3.636, 2.256, 11.864], [1.498, 8.148, 5.449], [10.365, 4.466, 9.036], [9.107, 1.688, 14.037], [6.758, 9.815, 5.818], [2.825, 8.132, 7.659], [5.996, 3.348, 9.948], [8.307, 6.558, 8.329], [2.994, 7.885, 6.052], [4.109, 8.12, 10.068], [2.735, 0.484, 10.167], [4.137, 3.747, 12.306], [8.932, 0.849, 6.868], [10.318, 9.644, 12.008], [9.318, 9.075, 5.55], [3.603, 5.219, 7.129], [0.397, 2.699, 7.121], [4.455, 2.186, 7.516], [5.073, 0.924, 6.679], [5.142, 4.125, 11.09], [0.448, 4.552, 11.793], [5.297, 2.321, 8.915], [10.45, 8.149, 7.658], [1.056, 3.74, 8.23], [5.371, 7.965, 12.405], [9.045, 8.014, 8.488], [8.076, 9.159, 7.91], [2.632, 5.569, 24.335], [3.986, 9.556, 18.652], [9.627, 5.569, 24.332], [9.691, 8.312, 19.063], [6.099, 6.909, 20.404], [4.299, 5.806, 20.276], [9.896, 8.342, 16.887], [7.85, 0.622, 20.249], [9.62, 2.76, 24.391], [2.626, 0.318, 24.341], [0.878, 1.61, 23.969], [0.882, 0.357, 22.386], [9.766, 3.088, 19.002], [9.634, 9.448, 22.872], [9.632, 0.32, 24.343], [0.877, 3.083, 22.583], [4.379, 6.859, 23.967], [7.781, 2.389, 18.656], [4.393, 0.948, 14.919], [6.129, 8.009, 24.394], [7.871, 5.978, 20.349], [6.125, 0.318, 24.328], [2.521, 7.894, 18.216], [7.887, 0.352, 22.385], [2.63, 4.196, 22.864], [9.506, 4.44, 20.522], [2.64, 4.613, 20.879], [2.645, 1.673, 19.991], [5.854, 3.08, 19.031], [6.122, 9.702, 20.608], [9.624, 4.194, 22.866], [7.865, 5.605, 22.385], [0.97, 5.696, 20.26], [4.286, 0.335, 20.257], [0.598, 1.633, 18.383], [6.122, 4.199, 22.868], [2.632, 2.761, 24.392], [9.677, 6.966, 20.631], [2.629, 8.011, 24.393], [2.597, 9.795, 20.84], [8.143, 6.955, 18.591], [8.22, 9.864, 18.72], [7.884, 8.329, 22.582], [9.627, 1.642, 20.469], [6.124, 5.567, 24.346], [9.725, 9.639, 20.731], [4.367, 0.35, 22.38], [7.119, 8.16, 14.858], [6.13, 9.44, 22.864], [6.122, 2.759, 24.392], [4.451, 6.833, 18.318], [4.38, 8.325, 22.574], [2.537, 6.487, 16.671], [4.374, 1.61, 23.961], [2.472, 2.746, 18.28], [4.376, 3.073, 22.567], [0.684, 6.846, 18.536], [7.878, 6.858, 23.969], [0.882, 8.329, 22.572], [0.884, 5.606, 22.38], [7.872, 3.079, 22.573], [0.908, 0.4, 20.235], [0.882, 6.863, 23.963], [2.631, 9.447, 22.866], [4.383, 5.602, 22.383], [4.359, 5.356, 16.936], [2.679, 9.116, 16.445], [5.743, 9.801, 16.497], [7.875, 1.612, 23.963], [9.634, 8.009, 24.395], [9.452, 4.119, 17.274], [5.981, 1.639, 20.411], [6.466, 10.173, 14.347], [6.288, 8.458, 18.456], [10.25, 6.117, 16.327], [8.223, 1.239, 12.717], [4.039, 4.265, 18.841], [10.48, 0.821, 14.051], [3.992, 0.13, 16.824], [7.008, 6.201, 13.15], [2.646, 7.002, 20.11], [6.041, 4.263, 17.313], [2.352, 1.416, 16.515], [1.108, 4.14, 18.867], [6.229, 4.405, 20.528], [7.728, 3.428, 16.035], [2.766, 7.495, 14.495], [10.812, 10.307, 16.479], [3.202, 2.543, 14.896], [4.49, 1.668, 18.186], [3.176, 3.797, 16.439], [0.996, 9.457, 18.731], [8.234, 1.042, 15.269]]}, "run_times": ["melt and quench of 2 cells with the learned potential PET-MAD, 64 runs (165 atoms): 2,073 to 5,273 s each on 4 vCPUs (AMD EPYC, Intel Xeon).", "r²SCAN relaxation, 128 runs (165 atoms): 131 to 2,076 s each on 16 vCPUs (AMD EPYC, Intel Xeon).", "HSE06 single point, 4 runs (165 atoms): 405 to 463 s each on 16 vCPUs (AMD EPYC)."]}